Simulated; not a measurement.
{"formula": "Y3ONSe2", "space_group": "C2/m", "property": "band gap", "method": {"name": "HSE06, without phonons or spin–orbit coupling, but for the values that name the coupling", "program": "dft", "known_error": "In our tests on 150 semiconductors to which it gave 1 to 4 eV, HSE06 missed the measured gap by 0.3 eV on average, and was up to about 1 eV too narrow in ionic ones."}, "notes": ["Coordinates of k are in the reciprocal axes of the conventional cell."], "values": {"band_gap_eV": 3.04, "gap_type": "direct", "valence_top_at": "zone-boundary point k = (1, 0, 0)", "conduction_bottom_at": "zone-boundary point k = (1, 0, 0)", "least_direct_gap_eV": 3.04, "band_gap_with_spin_orbit_eV": 3.01}, "structure": {"cell": {"a": 15.497, "b": 3.902, "c": 9.721, "beta": 98.17}, "sites": [["Y", "4i", 0.0478, 0, 0.2573], ["Y", "4i", 0.1939, 0, 0.6751], ["Y", "4i", 0.393, 0, 0.0564], ["O", "4i", 0.4622, 0, 0.8627], ["N", "4i", 0.0948, 0, 0.8103], ["Se", "4i", 0.2145, 0, 0.1495], ["Se", "4i", 0.3695, 0, 0.5301]], "relaxed_in": "r²SCAN", "starting_structure": "a calculated one, made by putting other elements into a structure from the Materials Project or the Crystallography Open Database and relaxing it with the learned potential PET-OMat"}, "ground_state": {"method": "r²SCAN", "program": "dft", "energy_above_hull_meV_per_atom": 2, "band_gap_eV": 2.5, "magnetic_order": "none"}, "notes_on_the_results": {"notes": ["The gap with spin–orbit coupling is HSE06's, less the 0.03 eV that the coupling takes from the gap in r²SCAN on this structure."]}, "run_times": {"this_property": ["HSE06 single point with band energies (14 atoms, 36 k-points, bands at 4 k-points): 32 s on 16 vCPUs (AMD EPYC).", "r²SCAN+SOC single point with band energies (14 atoms, 36 k-points, with a search for the band edges over many further k-points): 21 s on 16 vCPUs (AMD EPYC).", "Together these used 14 vCPU-minutes.", "Of these, the runs added for a study of the band edges with spin–orbit coupling (methods run: r²SCAN+SOC) used 5.6 vCPU-minutes.", "A calculation may also rest on runs that weren't added for it."]}}